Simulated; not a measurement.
{"formula": "HoPt2In", "space_group": "P6_3/mmc", "property": "electric field gradients and quadrupole couplings", "method": {"name": "r²SCAN", "program": "our DFT code", "known_error": "These runs use's own PAW data, which differ from the ground state's."}, "notes": ["The gradients are for atoms at rest. Vzz is the tensor's principal value of largest size. A coupling is the size of eQVzz/h, for the isotope's tabulated quadrupole moment Q (Stone, IAEA, INDC(NDS)-0833, 2021).", "Spin–orbit coupling is left out, which can move the gradients at and beside Pt and In. In our tests it moved some heavy elements' by next to nothing, and Bi's in Bi₂Se₃ by over half.", "We haven't compared a gradient at Pt with measurement, so the known error doesn't cover it.", "In our tests on five metals of lanthanides with 4f in the core, each relaxed in both codes, our DFT code's and VASP's gradients at atoms other than the lanthanide and Pt differed by up to a quarter, and small ones and their asymmetries by more.", "Any hyperfine field from the 4f moments of Ho is left out.", "The remaining notes are on the crystal's structure and ground state.", "Ho is calculated as trivalent, with its 4f electrons held in the core, so their moment and levels are left out. Its PAW file is pslibrary's, regenerated with an added f projector that was set by agreement with VASP.", "The ground state's values with spin–orbit coupling are our DFT code's without it, plus the changes that VASP finds in r²SCAN, since our DFT code can't add it with our PAW files that hold 4f electrons in the core."], "caution": "Some of these results are doubtful; see the notes after them.", "values": {"sites": {"Ho": {"Vzz_1e21_V_per_m2": null}, "Pt": {"Vzz_1e21_V_per_m2": -15.7, "asymmetry": 0.0, "Vzz_axis": "along c (along its bonds to Ho and Pt)"}, "In": {"Vzz_1e21_V_per_m2": 16.0, "asymmetry": 0.0, "isotope": "115In", "quadrupole_coupling_size_MHz": 299, "highest_NQR_line_MHz": 49.8}}}, "structure": {"cell": {"a": 4.532, "c": 8.964}, "sites": [["Ho", "2c", "1/3", "2/3", 0.25], ["Pt", "4f", "1/3", "2/3", 0.5917], ["In", "2a", 0, 0, 0]], "relaxed_in": "r²SCAN", "starting_structure": "a calculated one from the Open Quantum Materials Database"}, "ground_state": {"method": "r²SCAN", "program": "our DFT code", "energy_above_hull_meV_per_atom": 0, "magnetic_order_without_4f_moments": "none"}, "notes_on_the_results": {"notes": ["In 10²¹ V/m², Vzz comes out as −8.62 (asymmetry 0.00) at Ho. That isn't given as a value, since the 4f electrons are frozen as a round shell, which leaves out their own gradient.", "By Löwdin's projections in our DFT code, Pt's d orbitals hold 9.08 electrons, and dxy + dx²−y² − (dxz + dyz)/2 − dz² is −0.06, with z along the axis of Vzz. These counts move charge from anions to cations, so they compare only between sites with like neighbours, and to about 0.03 electron. A positive imbalance makes Vzz more positive, but uneven p orbitals, which aren't counted, often outweigh it.", "The gradient at Pt is what is left of large parts that cancel.", "At In, a coarser mesh of k-points may change the gradient by up to a quarter, or by 0.04 × 10²¹ V/m² where it is small."]}, "run_times": {"this_property": ["Our DFT code, r²SCAN single point with electric field gradients (8 atoms, 2,916 k-points): 2.0 min on 4 vCPUs (Intel Xeon).", "Our DFT code, r²SCAN single point with electric field gradients on a coarser k-mesh as a check (8 atoms, 1,372 k-points): 22 s on 4 vCPUs (Intel Xeon).", "Our DFT code, r²SCAN single point (8 atoms, 726 k-points): 19 s on 4 vCPUs (AMD EPYC).", "Together these used 11 vCPU-minutes."]}}